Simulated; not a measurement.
{"formula": "BaSr2MgSi2O8", "space_group": "P-3m1", "property": "Bader charges", "method": {"name": "r²SCAN, with Bader's analysis of the density", "program": "our DFT code", "known_error": "In our tests on over 100 crystals, our DFT code's and VASP's mean charges of an element differed by 0.01 e in the median, and by about 0.3 e at most, in perchlorates, where our DFT code's match a calculation with all the electrons."}, "notes": ["A Bader charge is not an oxidation state: in a salt it's usually smaller, and in an alloy it also counts how the atoms share the space.", "Our own script averages the atoms' charges, and gives any maximum of the density on a bond between two like atoms of a non-metal or metalloid to those atoms.", "The remaining notes are on the crystal's structure and ground state.", "The gap in r²SCAN is typically 20 to 30% too narrow, by our tests."], "structure": {"cell": {"a": 5.495, "c": 7.02}, "sites": [["Ba", "1a", 0, 0, 0], ["Sr", "2d", "1/3", "2/3", 0.338], ["Mg", "1b", 0, 0, 0.5], ["Si", "2d", "1/3", "2/3", 0.7706], ["O", "2d", "1/3", "2/3", 0.9987], ["O", "6i", 0.175, 0.825, 0.6773]], "relaxed_in": "r²SCAN", "starting_structure": "a calculated one from the Materials Project"}, "values": {"mean_charges_e": {"Ba": 1.62, "Sr": 1.62, "Mg": 1.77, "Si": 3.29, "O": -1.65}, "mean_basin_volumes_Å3": {"Ba": 22.9, "Sr": 15.8, "Mg": 4.5, "Si": 2.8, "O": 14.9}}, "ground_state": {"method": "r²SCAN", "program": "our DFT code", "energy_above_hull_meV_per_atom": 0, "magnetic_order": "none"}, "run_times": {"this_property": ["Our DFT code, r²SCAN single point with Bader charges (14 atoms, 288 k-points): 16 s on 4 vCPUs (Intel Xeon)."]}}